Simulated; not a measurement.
{"formula": "Nb12O29", "space_group": "C2/m", "property": "band gap", "method": {"name": "HSE06, without phonons or spin–orbit coupling", "program": "dft", "known_error": "In our tests HSE06 left no gap in two magnets that are measured to have one of about 1 eV or more."}, "notes": ["The calculation keeps the crystal's symmetry, so it could miss a gap that needs orbitals or charges to order, or atoms to pair.", "Spin–orbit coupling, which is left out, can open a gap in a partly filled 4d or 5d shell.", "An atomic sphere holds only a third to three quarters of a 4d or 5d ion's spin.", "The remaining notes are on the crystal's structure and ground state.", "Without a U, r²SCAN can turn an insulating oxide or halide with moments into a metal.", "r²SCAN can give a metal moments that are too large, or that the real one lacks, and can choose the wrong order."], "structure": {"cell": {"a": 20.845, "b": 3.812, "c": 15.786, "beta": 113.11}, "sites": [["Nb", "4i", 0.0386, 0, 0.1305], ["Nb", "4i", 0.0669, 0, 0.6016], ["Nb", "4i", 0.1191, 0, 0.4032], ["Nb", "4i", 0.1447, 0, 0.871], ["Nb", "4i", 0.2228, 0, 0.1324], ["Nb", "4i", 0.3011, 0, 0.4002], ["O", "2a", 0, 0, 0], ["O", "4i", 0.031, 0, 0.4384], ["O", "4i", 0.0567, 0, 0.8673], ["O", "4i", 0.0771, 0, 0.2831], ["O", "4i", 0.0993, 0, 0.7235], ["O", "4i", 0.1377, 0, 0.1385], ["O", "4i", 0.1659, 0, 0.5729], ["O", "4i", 0.1895, 0, 0.0014], ["O", "4i", 0.2185, 0, 0.4163], ["O", "4i", 0.249, 0, 0.8586], ["O", "4i", 0.2703, 0, 0.2776], ["O", "4i", 0.3336, 0, 0.1396], ["O", "4i", 0.3664, 0, 0.5563], ["O", "4i", 0.4131, 0, 0.413], ["O", "4i", 0.4547, 0, 0.8508]], "relaxed_in": "r²SCAN", "starting_structure": "a calculated one from the Materials Project"}, "values": {"band_gap_eV": 0.0, "sizes_of_the_largest_moments_within_atomic_spheres_μB": {"Nb": 0.12}}, "ground_state": {"method": "r²SCAN", "program": "dft", "energy_above_hull_meV_per_atom": 0, "band_gap_eV": 0.0, "magnetic_order": "ferromagnetic"}, "notes_on_the_results": {"notes": ["It isn't counted as a half-metal in HSE06: the minority spin has a gap of 3.22 eV, but the Fermi level lies at or beyond its upper edge.", "The remaining notes are on the crystal's structure and ground state.", "The ground state's Fermi level lies about 0.7 eV above a gap of about 2.2 eV, with 2 electrons between them for every 41 atoms."]}, "run_times": {"this_property": ["HSE06 single point with band energies, 2 runs (41 atoms, 24 k-points, bands at 7 k-points, spin-polarised): 8.5 to 8.7 min each on 32 vCPUs (AMD EPYC).", "PBEsol+U single point, 2 runs (41 atoms, 5 k-points, spin-polarised): 41 s each on 4 vCPUs (Intel Xeon).", "PBEsol+U search for the lowest filling of the orbitals (41 atoms, 5 k-points, spin-polarised, light settings): 11 min on 4 vCPUs (AMD EPYC).", "Together these used 10 vCPU-hours."]}}